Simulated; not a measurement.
{"formula": "CaYRh4Ge4", "space_group": "P4/mmm", "property": "Bader charges", "method": {"name": "r²SCAN, with Bader's analysis of the density", "program": "our DFT code", "known_error": "In our tests on over 100 crystals, our DFT code's and VASP's mean charges of an element differed by 0.01 e in the median, and by about 0.3 e at most, in perchlorates, where our DFT code's match a calculation with all the electrons."}, "notes": ["Sites are numbered by element in the order of the structure's list, and are given only where an element's atoms differ by 0.05 e or more.", "A Bader charge is not an oxidation state: in a salt it's usually smaller, and in an alloy it also counts how the atoms share the space.", "Our own script averages the atoms' charges, and gives any maximum of the density on a bond between two like atoms of a non-metal or metalloid to those atoms.", "Electrons between the atoms, as in an electride, count as an atom's unless the density has a maximum there."], "structure": {"cell": {"a": 4.128, "c": 10.344}, "sites": [["Ca", "1a", 0, 0, 0], ["Y", "1d", 0.5, 0.5, 0.5], ["Rh", "4i", 0, 0.5, 0.2532], ["Ge", "2g", 0, 0, 0.3775], ["Ge", "2h", 0.5, 0.5, 0.1261]], "relaxed_in": "r²SCAN", "starting_structure": "a calculated one, made by putting other elements into a structure from the Materials Project or the Crystallography Open Database and relaxing it with the learned potential PET-OMat"}, "values": {"mean_charges_e": {"Ca": 1.43, "Y": 1.79, "Rh": -0.67, "Ge": -0.13}, "charges_of_unlike_sites_e": {"Ge1": -0.17, "Ge2": -0.1}, "mean_basin_volumes_Å3": {"Ca": 13.4, "Y": 15.5, "Rh": 19.2, "Ge": 17.6}}, "ground_state": {"method": "r²SCAN", "program": "our DFT code", "energy_above_hull_meV_per_atom": 3, "magnetic_order": "none"}, "run_times": {"this_property": ["Our DFT code, r²SCAN single point with Bader charges (10 atoms, 486 k-points): 32 s on 4 vCPUs (AMD EPYC)."]}}